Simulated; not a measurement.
{"formula": "Rb3NaAg2Sb2", "space_group": "Pm", "property": "orbital make-up of the electronic states", "method": {"name": "r²SCAN+rVV10, with Löwdin's projections of the states", "program": "our DFT code", "known_error": "In our tests on 61 crystals, our DFT code and VASP agreed within 0.05 eV on a centre and 1 point on a share nine times in ten, but another choice of orbitals often changes a share by 10 to 60% of itself, and typically moves a centre by 0.1 eV, or by 0.3 for an early metal's d and 0.7 for a metal's p."}, "notes": ["Our DFT code projects the states on free atoms' orbitals, made orthogonal by Löwdin's method, and our own script averages over energy, so counts and shares are approximate.", "A shell's centre is the mean energy of the middle 80% of its filled states, over all its element's atoms, and its marks are the means around their 10% and 90% points. Its count includes its share of the bonds, so a formally empty shell has one too.", "Energies are from the valence-band top, and states are counted down to −12 eV, or −17 for Rb 4p, Sb 5s and Sb 5p. A shell may have gaps between its marks, so its centre is a mean and needn't be a level. Weight in a distant band can pull a mark far out, and the centre too.", "The shares of the highest filled and the lowest empty state are means over any states that are degenerate with them. Those within 0.3 eV can differ, since a flatter band nearby can outweigh that state.", "These states are calculated without spin–orbit coupling, which would split Rb 4p and Sb 5p.", "The remaining notes are on the crystal's structure and ground state.", "The gap in r²SCAN+rVV10 is typically 20 to 30% too narrow, by our tests."], "caution": "Some of these results are doubtful; see the notes after them.", "structure": {"cell": {"a": 6.447, "b": 6.161, "c": 7.113, "beta": 103.3}, "sites": [["Rb", "1a", 0, 0, 0], ["Rb", "1a", 0.3707, 0, 0.6761], ["Rb", "1b", 0.1056, 0.5, 0.3576], ["Na", "1b", 0.7384, 0.5, 0.6705], ["Ag", "2c", 0.5543, 0.2447, 0.1935], ["Sb", "1a", 0.8134, 0, 0.4631], ["Sb", "1b", 0.3323, 0.5, 0.9114]], "relaxed_in": "r²SCAN+rVV10", "starting_structure": "a calculated one from the Open Quantum Materials Database"}, "values": {"filled_shells": {"Rb 4p": {"electrons_per_atom": 6.0, "centre_eV": -11.79, "lower_mark_eV": -12.1, "upper_mark_eV": -11.4}, "Ag 4d": {"electrons_per_atom": 9.9, "centre_eV": -3.92, "lower_mark_eV": -4.4, "upper_mark_eV": -3.4}, "Sb 5s": {"electrons_per_atom": 1.7, "centre_eV": -8.12, "lower_mark_eV": -8.6, "upper_mark_eV": -5.3}, "Sb 5p": {"electrons_per_atom": 4.5, "centre_eV": -0.89, "lower_mark_eV": -3.1, "upper_mark_eV": -0.2}}, "shares_within_0.3_eV_of_the_valence_band_top_percent": {"Sb 5p": 84, "Ag 4d": 5, "the rest": 10}, "shares_within_0.3_eV_of_the_conduction_band_bottom_percent": {"Sb 5p": 9, "Sb 5s": 3, "Ag 4d": 1, "the rest": 88}, "shares_of_the_highest_filled_state_percent": {"Sb 5p": 85, "Ag 4d": 6, "the rest": 9}, "shares_of_the_lowest_empty_state_percent": {"Sb 5p": 5, "Sb 5s": 4, "Ag 4d": 1, "the rest": 89}}, "ground_state": {"method": "r²SCAN+rVV10", "program": "our DFT code", "energy_above_hull_meV_per_atom": 29, "magnetic_order": "none"}, "notes_on_the_results": {"notes": ["The highest energy at which Rb 4p holds most of the states is −11.40 eV, and the next band begins 2.65 eV above that.", "The rest of the states lies in shells that aren't named, such as most elements' outer s, or in no orbital, as between the atoms. At the conduction-band bottom it is so large that the named shells are a poor description. Most metals' empty p shells aren't projected on, so their neighbours' counts and shares take in part of that weight."]}, "run_times": {"this_property": ["Our DFT code, r²SCAN+rVV10 single point with density of states (8 atoms, 4×4×4 k-mesh, 648-point k-mesh for the density of states): 23 s on 16 vCPUs (AMD EPYC)."]}}